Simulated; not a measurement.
{"formula": "Ag2Cr2O7", "space_group": "C2/m", "property": "elastic stiffness", "method": {"name": "r²SCAN, from the stresses under strains of about 1% with the atoms relaxed, at 0 K", "program": "dft", "known_error": "In our tests of r²SCAN on semiconductors and insulators without moments, the bulk modulus was typically 6% from the measured one (167 crystals), and the shear modulus 4%, mostly too high (57)."}, "notes": ["The constants are the independent ones, in Voigt's notation, with x along a and y in the plane of a and b.", "The first three moduli are a polycrystal's, as Hill's means of Reuss's and Voigt's bounds, and they give the sound speeds and the Debye temperature. The hydrostatic bulk modulus is a single crystal's, in the limit of zero pressure. The minimum conductivity is Cahill's estimate of what vibrations alone would carry in the same solid fully disordered, at high temperature, and isn't the crystal's.", "An elastically stable crystal can still have unstable vibrations.", "The remaining notes are on the crystal's structure and ground state.", "The gap in r²SCAN is typically 20 to 30% too narrow, by our tests."], "caution": "Some of these results are doubtful; see the notes after them.", "structure": {"cell": {"a": 7.335, "b": 9.064, "c": 4.885, "beta": 103.07}, "sites": [["Ag", "4g", 0, 0.3042, 0], ["Cr", "4i", 0.2157, 0, 0.4097], ["O", "2c", 0, 0, 0.5], ["O", "4i", 0.3776, 0, 0.6987], ["O", "8j", 0.23, 0.147, 0.2245]], "relaxed_in": "r²SCAN", "starting_structure": "a calculated one from the Alexandria database"}, "values": {"bulk_modulus_GPa": 53.2, "shear_modulus_GPa": 15.9, "young_modulus_GPa": 43.3, "poisson_ratio": 0.36, "elastically_stable": true, "elastic_constants_GPa": {"C11": 92.5, "C12": 34.6, "C13": 44.2, "C22": 70.2, "C23": 55.5, "C33": 70.6, "C44": 29.1, "C55": 20.0, "C66": 10.7, "C15": 1.7, "C25": 14.8, "C35": 8.7, "C46": 0.5}, "density_g_per_cm3": 4.53, "hydrostatic_bulk_modulus_GPa": 50.6, "bulk_modulus_bounds_GPa": [50.6, 55.8], "shear_modulus_bounds_GPa": [13.2, 18.6], "universal_anisotropy_index": 2.2, "bulk_over_shear_modulus": 3.36, "young_moduli_along_x_y_z_GPa": [64.0, 23.2, 22.8], "linear_compressibilities_along_x_y_z_per_TPa": [5.21, 11.1, 3.41], "longitudinal_sound_speed_km_per_s": 4.05, "transverse_sound_speed_km_per_s": 1.87, "mean_sound_speed_km_per_s": 2.11, "debye_temperature_K": 258, "minimum_lattice_thermal_conductivity_W_per_m_K": 0.73}, "measured": ["Measured on Ag2Cr2O7 (P-1): density 4.77 g/cm³.", "Measured on Ag2Cr2O7 (P-1): density 4.77 g/cm³ (298 K)."], "ground_state": {"method": "r²SCAN", "program": "dft", "energy_above_hull_meV_per_atom": 0, "magnetic_order": "none"}, "notes_on_the_results": {"notes": ["The crystal is so anisotropic that its polycrystal's shear modulus, and what follows from that, is only a rough guide."]}, "run_times": {"this_property": ["r²SCAN relaxation in a fixed cell for the elastic constants, 9 runs (11 atoms, 120 k-points): from 4 s (2 steps) to 24 s (5 steps) on 16 vCPUs, summing to 2.1 min."]}}